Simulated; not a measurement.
{"formula": "Sr2MgRuO6", "space_group": "R-3", "property": "relaxed structure and formation energy", "method": {"name": "r²SCAN", "program": "dft", "known_error": "On oxides and halides in our tests, it missed measured formation enthalpies by 0.07 eV per atom and volumes by 1% on average. Its competing phases and elements may have used any of our builds. Put on one zero, their energies agreed within 0.13 meV per atom in nine of ten, but about one magnetic run in fifty ended in another state."}, "notes": ["A learned potential took the relaxation's first steps, and DFT finished it. No distortion of lower symmetry was looked for, except any that an order of spins or orbitals brings, so the crystal may be unstable against one.", "The hull is built from a list of measured and predicted phases of these elements, in the same method. Most of those were relaxed by a learned potential and then loosely by DFT, which in a few left the potential's cell as it was.", "In our tests the cohesive energies of 22 transition metals missed by 0.4 eV per atom on average, and a compound carries its elements' errors in proportion.", "The states at the Fermi level are averaged over about 0.1 eV.", "The formation energy is relative to fcc Sr (ferromagnetic in r²SCAN, unlike the real metal; the moments lower that metal by about 8 meV per Sr atom), hcp Mg, hcp Ru and O₂ molecules.", "Without a U, r²SCAN can turn an insulating oxide or halide with moments into a metal.", "The calculation leaves out spin–orbit coupling, which is strong on Ru, and can change or remove the moments, and with them the order and any gap.", "r²SCAN can give a metal moments that are too large, or that the real one lacks, and can choose the wrong order."], "caution": "Some of these results are doubtful; see the notes after them.", "values": {"formation_energy_eV_per_atom": -2.38, "energy_above_hull_meV_per_atom": 0, "cohesive_energy_eV_per_atom": 5.24, "band_gap_eV": 0.0, "states_at_fermi_level_per_eV_per_atom": 0.37, "unenhanced_sommerfeld_coefficient_mJ_per_K2_per_mol_of_atoms": 0.87, "density_g_per_cm3": 5.44, "volume_Å3_per_atom": 12.11, "magnetic_order": "ferromagnetic", "kind_of_order_is_decided_in_this_method": true, "net_moment_μB_per_formula_unit": 2.0, "dimensions_of_bonding": 3, "is_polar": false, "nearest_neighbours_Å": {"Ru–O": 1.91, "Mg–O": 2.03, "Sr–O": 2.61}, "neighbours": {"Sr": "12 O at 2.61 to 2.96 Å [SrO₁₂ cuboctahedron]", "Mg": "6 O at 2.03 Å [MgO₆ octahedron]", "Ru": "6 O at 1.91 Å [RuO₆ octahedron]", "O": "1 Ru at 1.91 Å, 1 Mg at 2.03 Å and 4 Sr at 2.61 to 2.96 Å"}, "shortest_distances_of_other_pairs_Å": {"Sr–Mg": 3.39, "Sr–Ru": 3.39, "Sr–Sr": 3.93, "Mg–Ru": 3.93}, "lowest_mixture_of_other_formulas": [{"formula": "Sr3MgRu2O9", "space_group": "P2_1/c", "share_of_atoms": 0.75, "formation_energy_eV_per_atom": -2.343, "structure_is_by_analogy": true}, {"formula": "SrO2", "space_group": "C2/c", "share_of_atoms": 0.15, "formation_energy_eV_per_atom": -2.097, "structure_is_from": "OQMD"}, {"formula": "MgO", "space_group": "Fm-3m", "share_of_atoms": 0.1, "formation_energy_eV_per_atom": -2.973, "structure_is_from": "the Materials Project"}], "energy_above_that_mixture_meV_per_atom": -11}, "structure": {"cell": {"a": 5.565, "c": 13.545}, "sites": [["Sr", "6c", 0, 0, 0.25], ["Mg", "3a", 0, 0, 0], ["Ru", "3b", 0, 0, 0.5], ["O", "18f", 0.0113, 0.474, 0.2476]], "relaxed_in": "r²SCAN", "before_relaxation": {"source": "a calculated one from the Alexandria database", "space_group": "R-3", "cell": {"a": 5.642, "c": 13.685}, "sites": [["Sr", "6c", 0, 0, 0.2501], ["Mg", "3a", 0, 0, 0], ["Ru", "3b", 0, 0, 0.5], ["O", "18f", 0.0113, 0.4647, 0.2479]]}}, "notes_on_the_results": {"notes": ["Through its 12 O, Sr shares faces with 6 Sr, 4 Mg and 4 Ru, and corners with 12 Sr. Through its 6 O, Mg shares faces with 8 Sr, and corners with 6 Ru. Through its 6 O, Ru shares faces with 8 Sr, and corners with 6 Mg.", "The SrO₂ in the mixture lies 9 meV per atom below a measured form, which is in space group I4/mmm (COD 1010114).", "Another structure of this formula, one from Alexandria in space group P2_1/c, is level with the crystal, and has nearly the same volume.", "The Ru ions lie on a symmetry axis and, by a rough count from the net moment, may have their d level partly filled. Uniform strains that split it led to no clearly lower state, but no run started from a Jahn–Teller distortion that alternates from ion to ion. So r²SCAN could have missed a gap that needs such a distortion, or an order of the orbitals or charges."]}, "run_times": {"relaxation_and_ground_state": ["The learned potential PET-MAD, first guess at the structure, which DFT may not use (10 atoms): 14 s on 4 vCPUs (AMD EPYC).", "r²SCAN single point, 4 runs (10 atoms): from 7 s (6×6×6 k-mesh, light settings) to 12 s (6×6×6 k-mesh, spin-polarised, light settings) on 4 vCPUs (AMD EPYC), summing to 36 s.", "r²SCAN single point, 10 runs (spin-polarised): from 7 s (20 atoms, 108 k-points, light settings) to 92 s (40 atoms, 256 k-points) on 16 vCPUs (AMD EPYC), summing to 3.6 min.", "r²SCAN relaxation, 6 runs (spin-polarised): from 12 s (10 atoms, 7×7×7 k-mesh, 6 steps) to 1.7 min (40 atoms, 84 k-points, 10 steps) on 16 vCPUs (AMD EPYC), summing to 6.1 min.", "r²SCAN single point with band energies, 2 runs (10 atoms, 1,024 k-points, spin-polarised): 15 s (bands at 25 k-points) and 34 s (bands at 294 k-points) on 16 vCPUs (AMD EPYC).", "Together these used 2.9 vCPU-hours."]}}